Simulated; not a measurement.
{"series": "the step H in the O vacancy + H on a nearby anion → the vacancy + H₂, in a cell of charge +2, at the O vacancy of amorphous HfO₂ in a stack of amorphous HfO₂ on amorphous InGaZnO₄, by its depth at interface 1, amorphous InGaZnO₄ under amorphous HfO₂", "what_changes": "its depth, and with it the local bonds and strain, which differ from site to site", "about": "These values are gathered from the members' own records, and the series may have further members that aren't given here. A pair of members is compared in the methods that have both. The methods disagree on it if two put it in opposite orders, each by more than any stated margin, and it's otherwise too close to tell if one is within that margin. Signs are counted likewise. A percentage is null where the mean size is within the margin. Agreement between methods doesn't show that they're right.", "quantities": [{"quantity": "the barrier from the start, in eV", "methods_and_checks": ["Plane-wave PAW DFT, with waves that fade out about a cutoff of 510 eV and end at 561, the one k-point (¼, ¼, ¼) and 0.01 eV of Gaussian smearing. A learned potential proposed each route, and r²SCAN and HSE06 each relaxed its ends and its elastic band, unless a member's note says otherwise. The other hybrids are single points on HSE06's path, and the other functionals on r²SCAN's. Each member has its own lowest route, so the partner atoms can differ, as well as what the series changes. A route has a start and an end. Each is this route's own local minimum, with the reactants or the products side by side, and their lowest form can lie well under it. Against 10 measured activation energies of H₂'s reaction with dangling bonds and of the H's loss, with zero-point terms, HSE06 was 0.35 eV off on average (16% of their size). That missed our marks, but beat predicting no change between like cases. The others' mean misses were: HISS 0.36 eV (17%), r²SCAN 0.39 eV (18%). At the Si and Ge of a channel, its barriers counted from H₂ in the gas were on average 0.33 eV too low (21%), and its energies to free an H atom 0.48 eV too high (18%). Some of the measured barriers count from H₂ dissolved in the oxide, which could move that first error by 0.1 eV (6%) either way. Those are all in Si, SiGe, SiC or SiO₂, and no other material's, passivant's or step's energy was checked."], "members": [{"member": "at a depth of 0.0 Å (O113, which was bonded to two Hf, one In and one Zn)", "note": "In HSE06 and r²SCAN an atom over 5 Å away moves by over 0.4 Å between the ends, so the energies may include a change in the stack itself. In r²SCAN another route's end, with the products placed otherwise, lies 0.70 eV under this one's, so the barrier from there is that much higher. The two paths differ in whether Hf178–H261 changes, so some of the functionals' spread may come from that.", "HSE06": 1.43, "HISS": 1.69, "r²SCAN": 1.17}, {"member": "at a depth of 1.1 Å (O210, which was bonded to three Hf)", "note": "In HSE06 the end's H₂ is stretched, so it is bound to the site and not free.", "HSE06": 0.7, "HISS": 0.76, "r²SCAN": 0.58}, {"member": "at a depth of 1.9 Å (O193, which was bonded to three Hf)", "note": "In r²SCAN another route's start, with the reactants placed otherwise, lies 0.82 eV under this one's, so the barrier from there is that much higher.", "HSE06": 0.55, "HISS": 0.62, "r²SCAN": 0.46}, {"member": "at a depth of 5.7 Å (O221, which was bonded to three Hf)", "note": "In r²SCAN another route's start, with the reactants placed otherwise, lies 0.06 eV under this one's, so the barrier from there is that much higher. In r²SCAN another route's end, with the products placed otherwise, lies 0.06 eV under this one's, so the barrier from there is that much higher. The two paths differ in whether O131–Hf175 changes, so some of the functionals' spread may come from that.", "HSE06": 0.49, "HISS": 0.61, "r²SCAN": 0.41}], "agreement": {"margin": 0.05, "all methods": {"on_each_member's_sign": {"agree": 4, "disagree": 0}, "on_each_pair's_order": {"agree": 5, "disagree": 0, "too_close_to_tell": 1}}, "HISS against HSE06": {"on_each_member's_sign": {"agree": 4, "disagree": 0}, "on_each_pair's_order": {"agree": 5, "disagree": 0, "too_close_to_tell": 1}, "mean_difference": 0.128, "mean_absolute_difference_as_percent_of_the_mean_size": 16.1, "mean_absolute_difference_in_changes_between_members_as_percent_of_their_mean_size": 21.9}, "r²SCAN against HSE06": {"on_each_member's_sign": {"agree": 4, "disagree": 0}, "on_each_pair's_order": {"agree": 5, "disagree": 0, "too_close_to_tell": 1}, "mean_difference": -0.138, "mean_absolute_difference_as_percent_of_the_mean_size": 17.4, "mean_absolute_difference_in_changes_between_members_as_percent_of_their_mean_size": 19.2}}}, {"quantity": "the reverse barrier, in eV", "methods_and_checks": ["Plane-wave PAW DFT, with waves that fade out about a cutoff of 510 eV and end at 561, the one k-point (¼, ¼, ¼) and 0.01 eV of Gaussian smearing. A learned potential proposed each route, and r²SCAN and HSE06 each relaxed its ends and its elastic band, unless a member's note says otherwise. The other hybrids are single points on HSE06's path, and the other functionals on r²SCAN's. Each member has its own lowest route, so the partner atoms can differ, as well as what the series changes. A route has a start and an end. Each is this route's own local minimum, with the reactants or the products side by side, and their lowest form can lie well under it. Against 10 measured activation energies of H₂'s reaction with dangling bonds and of the H's loss, with zero-point terms, HSE06 was 0.35 eV off on average (16% of their size). That missed our marks, but beat predicting no change between like cases. The others' mean misses were: HISS 0.36 eV (17%), r²SCAN 0.39 eV (18%). At the Si and Ge of a channel, its barriers counted from H₂ in the gas were on average 0.33 eV too low (21%), and its energies to free an H atom 0.48 eV too high (18%). Some of the measured barriers count from H₂ dissolved in the oxide, which could move that first error by 0.1 eV (6%) either way. Those are all in Si, SiGe, SiC or SiO₂, and no other material's, passivant's or step's energy was checked."], "members": [{"member": "at a depth of 0.0 Å (O113, which was bonded to two Hf, one In and one Zn)", "note": "In HSE06 and r²SCAN an atom over 5 Å away moves by over 0.4 Å between the ends, so the energies may include a change in the stack itself. In r²SCAN another route's end, with the products placed otherwise, lies 0.70 eV under this one's, so the barrier from there is that much higher. The two paths differ in whether Hf178–H261 changes, so some of the functionals' spread may come from that.", "HSE06": 0.65, "HISS": 0.7, "r²SCAN": 0.63}, {"member": "at a depth of 1.1 Å (O210, which was bonded to three Hf)", "note": "In HSE06 the end's H₂ is stretched, so it is bound to the site and not free.", "HSE06": 0.06, "HISS": 0.08, "r²SCAN": 0.07}, {"member": "at a depth of 1.9 Å (O193, which was bonded to three Hf)", "note": "In r²SCAN another route's start, with the reactants placed otherwise, lies 0.82 eV under this one's, so the barrier from there is that much higher.", "HSE06": 0.44, "HISS": 0.52, "r²SCAN": 0.44}, {"member": "at a depth of 5.7 Å (O221, which was bonded to three Hf)", "note": "In r²SCAN another route's start, with the reactants placed otherwise, lies 0.06 eV under this one's, so the barrier from there is that much higher. In r²SCAN another route's end, with the products placed otherwise, lies 0.06 eV under this one's, so the barrier from there is that much higher. The two paths differ in whether O131–Hf175 changes, so some of the functionals' spread may come from that.", "HSE06": 0.26, "HISS": 0.29, "r²SCAN": 0.31}], "agreement": {"margin": 0.05, "all methods": {"on_each_member's_sign": {"agree": 4, "disagree": 0}, "on_each_pair's_order": {"agree": 6, "disagree": 0}}, "HISS against HSE06": {"on_each_member's_sign": {"agree": 4, "disagree": 0}, "on_each_pair's_order": {"agree": 6, "disagree": 0}, "mean_difference": 0.045, "mean_absolute_difference_as_percent_of_the_mean_size": 12.8, "mean_absolute_difference_in_changes_between_members_as_percent_of_their_mean_size": 10.3}, "r²SCAN against HSE06": {"on_each_member's_sign": {"agree": 4, "disagree": 0}, "on_each_pair's_order": {"agree": 6, "disagree": 0}, "mean_difference": 0.01, "mean_absolute_difference_as_percent_of_the_mean_size": 5.7, "mean_absolute_difference_in_changes_between_members_as_percent_of_their_mean_size": 11.3}}}, {"quantity": "the reaction energy, in eV", "methods_and_checks": ["Plane-wave PAW DFT, with waves that fade out about a cutoff of 510 eV and end at 561, the one k-point (¼, ¼, ¼) and 0.01 eV of Gaussian smearing. A learned potential proposed each route, and r²SCAN and HSE06 each relaxed its ends and its elastic band, unless a member's note says otherwise. The other hybrids are single points on HSE06's path, and the other functionals on r²SCAN's. Each member has its own lowest route, so the partner atoms can differ, as well as what the series changes. A route has a start and an end. Each is this route's own local minimum, with the reactants or the products side by side, and their lowest form can lie well under it. Against 10 measured activation energies of H₂'s reaction with dangling bonds and of the H's loss, with zero-point terms, HSE06 was 0.35 eV off on average (16% of their size). That missed our marks, but beat predicting no change between like cases. The others' mean misses were: HISS 0.36 eV (17%), r²SCAN 0.39 eV (18%). At the Si and Ge of a channel, its barriers counted from H₂ in the gas were on average 0.33 eV too low (21%), and its energies to free an H atom 0.48 eV too high (18%). Some of the measured barriers count from H₂ dissolved in the oxide, which could move that first error by 0.1 eV (6%) either way. Those are all in Si, SiGe, SiC or SiO₂, and no other material's, passivant's or step's energy was checked."], "members": [{"member": "at a depth of 0.0 Å (O113, which was bonded to two Hf, one In and one Zn)", "note": "In HSE06 and r²SCAN an atom over 5 Å away moves by over 0.4 Å between the ends, so the energies may include a change in the stack itself. In r²SCAN another route's end, with the products placed otherwise, lies 0.70 eV under this one's, so the barrier from there is that much higher. The two paths differ in whether Hf178–H261 changes, so some of the functionals' spread may come from that.", "HSE06": 0.78, "HISS": 0.99, "r²SCAN": 0.54}, {"member": "at a depth of 1.1 Å (O210, which was bonded to three Hf)", "note": "In HSE06 the end's H₂ is stretched, so it is bound to the site and not free.", "HSE06": 0.64, "HISS": 0.68, "r²SCAN": 0.51}, {"member": "at a depth of 1.9 Å (O193, which was bonded to three Hf)", "note": "In r²SCAN another route's start, with the reactants placed otherwise, lies 0.82 eV under this one's, so the barrier from there is that much higher.", "HSE06": 0.11, "HISS": 0.1, "r²SCAN": 0.02}, {"member": "at a depth of 5.7 Å (O221, which was bonded to three Hf)", "note": "In r²SCAN another route's start, with the reactants placed otherwise, lies 0.06 eV under this one's, so the barrier from there is that much higher. In r²SCAN another route's end, with the products placed otherwise, lies 0.06 eV under this one's, so the barrier from there is that much higher. The two paths differ in whether O131–Hf175 changes, so some of the functionals' spread may come from that.", "HSE06": 0.23, "HISS": 0.32, "r²SCAN": 0.1}], "agreement": {"margin": 0.05, "all methods": {"on_each_member's_sign": {"agree": 3, "disagree": 0, "too_close_to_tell": 1}, "on_each_pair's_order": {"agree": 5, "disagree": 0, "too_close_to_tell": 1}}, "HISS against HSE06": {"on_each_member's_sign": {"agree": 4, "disagree": 0}, "on_each_pair's_order": {"agree": 6, "disagree": 0}, "mean_difference": 0.0825, "mean_absolute_difference_as_percent_of_the_mean_size": 19.9, "mean_absolute_difference_in_changes_between_members_as_percent_of_their_mean_size": 29.3}, "r²SCAN against HSE06": {"on_each_member's_sign": {"agree": 3, "disagree": 0, "too_close_to_tell": 1}, "on_each_pair's_order": {"agree": 5, "disagree": 0, "too_close_to_tell": 1}, "mean_difference": -0.147, "mean_absolute_difference_as_percent_of_the_mean_size": 33.5, "mean_absolute_difference_in_changes_between_members_as_percent_of_their_mean_size": 18.6}}}]}